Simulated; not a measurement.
{"formula": "TaTe2", "space_group": "C2/m", "property": "electron–phonon coupling and superconductivity", "method": {"name": "An attempt at harmonic phonons and their coupling to the electrons by linear response in PBEsol, with spin–orbit coupling, and then at the isotropic Eliashberg equations, with an assumed μ* of 0.13, the conventional value (arXiv:cond-mat/9604124), which we take at the phonons' root mean square energy", "program": "dft"}, "notes": ["The second relaxation and the linear response have no dispersion forces.", "The second relaxation has no spin–orbit coupling.", "It's in PBEsol since we don't run r²SCAN's linear response with spin–orbit coupling."], "caution": "Some of these results are doubtful; see the notes after them.", "values": {"electron_phonon_coupling_lambda": null, "superconducting_temperature_K": null}, "structure": {"cell": {"a": 14.876, "b": 3.662, "c": 9.475, "beta": 111.43}, "sites": [["Ta", "2a", 0, 0, 0], ["Ta", "4i", 0.3611, 0, 0.71], ["Te", "4i", 0.0058, 0, 0.3064], ["Te", "4i", 0.295, 0, 0.3804], ["Te", "4i", 0.3525, 0, 0.986]], "relaxed_in": "r²SCAN+rVV10", "starting_structure": "a measured one from the Crystallography Open Database"}, "ground_state": {"method": "r²SCAN+rVV10", "program": "dft", "energy_above_hull_meV_per_atom": 0, "magnetic_order": "none"}, "notes_on_the_results": {"notes": ["No value is given. Its softest phonons depend too much on how they are interpolated, as they do in a crystal that is nearly unstable, or on a mesh that is too coarse. There were 2 runs, in which the phonons' mesh, the k-points and the Fermi surface's mesh stood for supercells of the following widths. At 12, 35 and 93 Å, the softest phonons depended much on their interpolation, and λ was 0.52. At 13, 39 and 105 Å, the softest phonons depended much on their interpolation, and λ was 0.53. No larger mesh was tried, by our limits on a calculation's memory and time.", "The run's numbers follow all the same. They may be far off.", "The DFT code relaxed the crystal again in PBEsol, where its volume is 4.3% smaller. Linear response gave its harmonic phonons and their coupling to the electrons, with spin–orbit coupling, on a mesh that stands for a supercell 13 Å wide. The electrons' smearing of 0.4 eV, with which the phonons were calculated, can hide a weak charge-density wave. For the sums over the Fermi surface, the phonons and their coupling were interpolated onto a much denser mesh.", "Coupling: λ = 0.53, with 0.31 states per eV per atom at PBEsol's Fermi level. The density of states is averaged over much less than 0.1 eV, and a mean over that range differs from it. The phonons that couple have a logarithmic mean of 4.9 meV and a root mean square of 9.3 meV, so λ⟨ω²⟩ = 46 meV². That product goes inversely as the mass of the atoms that move, so it weighs light atoms most, and compares the strength of scattering only between crystals of like masses. The highest phonon is 28.6 meV.", "Phonons under 4.2 meV give half of λ. By wavevector, the 18% of the zone that couples most strongly gives half. The three lowest of the 27 branches give 64%. By the atoms that move, Ta gives 0.29 and Te gives 0.25.", "Transition: the isotropic Eliashberg equations give 0.43 K with an assumed repulsion of μ* = 0.13 at the phonons' root mean square energy, 0.71 K with 0.10 and 0.25 K with 0.16. McMillan's formula gives 0.57 K, and Allen and Dynes's 0.58 K.", "The anisotropic equations, which let the gap vary over the Fermi surface as it can in a clean crystal, and follow the density of states away from the Fermi level, give 1.2 K. At a quarter of that temperature, the middle 90% of the states at the Fermi level have gaps of 0.02 to 0.24 meV, a spread of 215% of their mean.", "The coupling makes the electrons 1 + λ = 1.53 times as heavy, and with that their heat capacity over the temperature is γ = 3.38 mJ/(mol K²) per formula unit. The bands alone give a plasma energy of E = 2.1 eV and a Fermi speed of v = 0.37 × 10⁶ m/s, in the mean over directions. Without defects, the London penetration depth is then ħc√(1 + λ)/E = 115 nm. Mitrović's fit gives a superconducting gap of Δ = 0.0664 meV for the isotropic transition, and so a coherence length of ħv/(πΔ(1 + λ)) = 771 nm.", "With an eighth of the points on the mesh for the Fermi surface, λ comes out 7% lower, and the transition 0.1 K lower. That is usually mostly the coarser mesh's own error, and no error bar. The density of states on the mesh for the Fermi surface is 3% below the converged one, so λ is probably about as much too low. The figure that is given for the states at the Fermi level is the converged one, and not the mesh's. These numbers are from the run at 13, 39 and 105 Å. At q = (0.5, 0.5, 0), q = (0.5, 0.5, −0.5) and q = (1, 0, 0) in the reciprocal axes of the cell that is given, where a distortion would double the primitive cell, the phonons are merely interpolated, so an instability there could be missed. Correcting the interpolated phonons on a finer mesh of k-points moves λ by an estimated 30%, so it is rougher than usual."], "on_the_method": {"known_error": "In our tests on 11 heavy superconductors it gave 0.4 to 3.4 times the measured transition temperatures, and typically 0.8 times. Those runs had passed the checks that this one failed."}}, "run_times": {"this_property": ["PBEsol single point (9 atoms, 60 k-points): 9 s on 4 vCPUs (AMD EPYC).", "PBEsol relaxation, 2 runs (9 atoms): 15 s (180 k-points, 8 steps) and 17 s (432 k-points, 4 steps) on 16 vCPUs.", "PBEsol+SOC DFPT electron–phonon coupling with its ground state, Boltzmann resistivity and Eliashberg equations, 2 runs (9 atoms, 270 k-points, 10-point q-mesh, 5,120-point fine k- and q-mesh): 4.1 to 6.9 h each on 60 vCPUs (Intel Xeon).", "Together these used 662 vCPU-hours."]}}